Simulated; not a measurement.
{"film": "amorphous In–Ga oxide (In:Ga = 3:1)", "defect": "one added H", "method": "Plane-wave PAW DFT in VASP 6.6.1, with the potentials In_d, Ga_d_GW, Zn, O and H, at 450 eV, in a periodic amorphous cell of about 72 metal atoms, made self-consistent at the one k-point (¼, ¼, ¼). Each run begins with a rough one in PBEsol, which in a charged cell gives a BRMIX warning, as it starts from neutral atoms. Every run is a single point at a structure that r²SCAN relaxed in our DFT code, in a cell that a learned potential had quenched. A defect's structure is a minimum from a search about one site. It needn't be the lowest there, nor its charge the stable one. The cell has one defect for about 100 O, and a uniform background cancels any charge. Its O are matched to the perfect film's by the least movement, which also names any vacant site, and a distance from the defect is from the nearest of that site and its H. r²SCAN and LAK are meta-GGAs, and HSE06 is a screened hybrid. A shift is a core electron's binding energy, as XPS sees it, less its element's mean in the perfect cell. An initial-state shift has no hole, and is that of the depth of r²SCAN's 1s level, for the metals too. A shift with the hole comes from the cost in total energy of taking an electron from one atom's O 1s, In 3d, Ga 2p or Zn 2p shell and out of the cell, while the valence electrons relax, without spin, and the atoms and the other core electrons are held. That cost less the 1s level's depth is set against its mean over eight O, or two atoms of that metal, drawn at random from the perfect cell, and the difference is added to the initial-state shift. A defect's cell is aligned with the perfect one on the levels of the half of the atoms that lie furthest from the defect. The atoms described are any hydroxyl's O, the nearest metal to any H on metal and, where electrons are trapped, the nearby metal or pair of metals whose spheres gain most s electrons in r²SCAN. Beside an H, those must also match the metals that hold the electrons in our DFT code. If that leaves no O or no metal, the most changed one is added, which is that within 4 Å whose 1s level the defect moves most, up or down. In, Ga and Zn count as bonded to O within 2.65, 2.35 and 2.5 Å, and to H within 2.45, 2.2 and 2.25, and H to O within 1.3.", "film's_making": "The film is modelled by 8 cubic, periodic and stoichiometric cells of 180 atoms, with no surface and no hydrogen of their own. A learned potential cooled each from a melt, at 10 K/ps from 1,900 to 700 K, at no pressure. r²SCAN relaxed the cells to zero pressure, though a cube keeps a shear stress of about 1 GPa, and aged them: it put a vacancy (neutral, and +2) or a proton at each O, or a hydride beside each metal atom, relaxed, undid that and relaxed again, and kept any form that was over 0.04 eV lower with no O–O or metal–metal bond. A wider search can still find lower ones. A sputtered or ALD film isn't made so, and its structure may differ.", "known_errors": "An initial-state shift can have the wrong sign beside a defect: in our first 450 or so defects, r²SCAN's hole added 0.4 to 1.0 eV at a hydroxyl, and took 0.3 to 1.0 eV from a metal with trapped electrons, 0.2 ± 0.1 from a hydride's metal and 0.1 ± 0.2 from an O beside a vacancy. Beside a charged defect that was alone, with no free carriers, the shifts would be roughly 0.2 eV higher for each positive charge and lower for each negative one, which can be 100% of them, and that isn't added. The few drawn atoms leave the zero of the shifts with a hole unsure by about 0.04 eV, or 8% of a shift of 0.5 eV. In five defects' cells, a cutoff of 600 eV or four k-points moved r²SCAN's shifts by at most 0.01 eV, or 2% of their mean size. Between gases, such shifts were within about 5% of those of PySCF with all electrons, though each metal had only two or three gases. No larger cell was tried, and no second code has repeated a film.", "lab_check": "Against hydroxyls' measured O 1s shifts in eight crystalline hydroxides and oxyhydroxides, r²SCAN's were 14% (0.16 eV) off on average, mostly too small, which passes our bar of 25%. LAK's and HSE06's were 12% off. In amorphous InGaZnO₄, ZnGa₂O₄ and ZnAl₂O₄, seven separations of O 1s from a metal's line, less the same in that metal's own oxide, were 92% (0.23 eV) off in r²SCAN, which misses that bar, though the sources themselves scatter by 0.1 to 0.3 eV. The shifts of metal–metal bonds in GaSe and InSe had the right sign and were 33% too small, but are too few for a test. No shift at a vacancy or a hydride was checked.", "series": "XPS shifts: added H atoms in amorphous In–Ga oxide (In:Ga = 3:1)", "cell": {"name": "cell 8, site 91", "atoms_with_no_defect": "In54 Ga18 O108", "side_Å": 13.25, "film's_density_g/cm³": 6.51}, "charge": "−1", "hydrogen_is": "a hydroxyl", "atoms_within_4_Å_of_the_defect_or_described_below,_by_their_numbers_in_this_cell,_xyz_in_Å": "H 180: 0.00 0.00 0.00; O 145: 0.16 -0.70 0.67; O 140: 0.88 0.33 -1.68; O 135: -0.79 1.73 1.23; O 173: -2.02 -0.45 -0.92; In 29: 1.89 -1.37 -0.61; Ga 61: -2.32 1.05 0.15; In 44: 0.71 0.52 2.41; In 27: -1.28 -2.35 0.11; In 6: -0.77 -0.70 -2.62; O 172: -0.01 -2.43 -1.54; O 91: 2.52 -0.64 1.43; In 26: 1.68 2.20 -1.89; O 96: -2.19 2.76 -0.64; O 115: -3.21 0.63 1.81; O 177: 1.47 3.45 -0.22; In 0: -0.58 3.78 0.36; O 156: 0.09 -1.14 3.71; O 80: 3.73 -0.41 -1.05; In 34: -1.55 -2.24 2.80; O 105: 2.24 -3.22 0.70", "about_this_form": ["In r²SCAN this form's highest filled level lies over the conduction edge or within 0.3 eV of it, so in a larger cell the band may take its electrons.", "Its H is bonded as at charge +1, and metals nearby trap the two further electrons. Except in Ga-rich films with no In, such forms nearly always lie over their site's form at +1 in HSE06, even with the Fermi level at the conduction edge."], "atoms": [{"line": "O 1s of atom 145", "is": "a hydroxyl's O", "neighbours_(and_how_many_O_each_metal_has)": "In at 2.19 Å (6 O), In at 2.26 Å (7 O), In at 2.26 Å (5 O); H at 0.977 Å", "from_the_defect_Å": 0.98, "in_the_perfect_film": "In at 2.05 Å (5 O), In at 2.05 Å (5 O), In at 2.22 Å (6 O)", "moved_from_there_Å": 1.14, "initial-state_shift_in_r²SCAN_eV": 0.28, "of_which_the_change_from_the_perfect_film_eV": 0.75, "shift_with_the_hole_eV": {"r²SCAN": 0.75, "LAK": 0.81, "HSE06": 0.69}}, {"line": "In 3d of atom 34", "is": "a metal with a share of the trapped electrons", "neighbours": "O at 2.06, 2.12, 2.18 and 2.38 Å; nearest metal In at 2.71 Å", "from_the_defect_Å": 3.91, "in_the_perfect_film": "O at 2.05, 2.06, 2.07, 2.13 and 2.14 Å; nearest metal In at 3.05 Å", "moved_from_there_Å": 0.29, "s_electrons_gained_in_r²SCAN": 0.14, "initial-state_shift_in_r²SCAN_eV": -0.14, "of_which_the_change_from_the_perfect_film_eV": 0.32, "shift_with_the_hole_eV": {"r²SCAN": -0.85, "LAK": -0.92, "HSE06": -0.96}}, {"line": "In 3d of atom 27", "is": "a metal with a share of the trapped electrons", "neighbours": "O at 2.08, 2.12, 2.17, 2.26 and 2.28 Å; nearest metal In at 2.71 Å", "from_the_defect_Å": 2.68, "in_the_perfect_film": "O at 2.05, 2.05, 2.06, 2.10 and 2.26 Å; nearest metal In at 3.05 Å", "moved_from_there_Å": 0.18, "s_electrons_gained_in_r²SCAN": 0.05, "initial-state_shift_in_r²SCAN_eV": -0.22, "of_which_the_change_from_the_perfect_film_eV": 0.14, "shift_with_the_hole_eV": {"r²SCAN": -0.73, "LAK": -0.82, "HSE06": -0.84}}], "other_atoms_within_4_Å": {"columns": "the atom (and its neighbours), its distance from the defect in Å, its initial-state shift in r²SCAN, and the change in that from the perfect film, in eV", "rows": ["O 140 (In3) 1.93 -0.33 -0.03", "O 135 (In3Ga) 2.26 -0.18 0.00", "O 173 (In3Ga) 2.27 0.11 0.00", "In 29 (7 O, was 6 O) 2.42 -0.33 -0.07", "Ga 61 (5 O) 2.55 0.00 0.09", "In 44 (6 O) 2.56 0.14 0.17", "In 6 (6 O) 2.81 -0.41 -0.06", "O 172 (In3Ga) 2.88 -0.44 -0.23", "O 91 (In3Ga) 2.97 -0.17 -0.53", "In 26 (4 O) 3.35 0.24 0.03", "O 96 (In2Ga) 3.58 -0.18 0.06", "O 115 (In2Ga2) 3.74 -0.07 0.04", "O 177 (In2Ga) 3.75 0.19 0.07", "In 0 (5 O) 3.84 -0.05 0.06", "O 156 (In4) 3.88 -0.19 0.04", "O 80 (In2Ga) 3.89 -0.41 -0.09", "O 105 (In2Ga2) 3.99 -0.20 -0.03"]}, "initial-state_shifts_in_r²SCAN_of_the_cell's_107_O_other_than_a_hydroxyl's": {"mean_change_from_the_perfect_film_of_the_11_within_4_Å_eV": -0.06, "greatest_eV": {"here": 0.66, "at_the_same_sites_in_the_perfect_film": 0.66}, "number_over_+0.8_eV": {"here": 0, "at_the_same_sites_in_the_perfect_film": 0}}, "rough_addition_to_the_shifts_beside_the_defect_if_it_were_alone,_with_no_background_or_free_carriers,_as_a_point_charge_in_the_film's_calculated_static_permittivity_eV": -0.17, "mean_seconds_for_one_hole_on_16_vCPUs,_with_the_last_two_starting_from_r²SCAN's_orbitals": {"the start in PBEsol": 269, "r²SCAN": 404, "LAK": 578, "HSE06": 2714}, "run_times": ["r²SCAN ground state, with core levels and field gradients, in VASP, 2 runs (180 to 181 atoms): 496 to 724 s each on 16 vCPUs (AMD EPYC).", "single points with a core hole in r²SCAN, then LAK, then HSE06, in VASP, 3 runs (181 atoms): 3,267 to 5,030 s each on 16 vCPUs (AMD EPYC, Intel Xeon).", "LAK ground state, with core levels and field gradients, in VASP (181 atoms): 1,147 s on 16 vCPUs (AMD EPYC).", "HSE06 ground state, with core levels and field gradients, in VASP (181 atoms): 2,142 s on 16 vCPUs (AMD EPYC)."]}